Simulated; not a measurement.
{"subject": "Diffusion of Rh along the coincidence interface of Mo(110) with Ti-terminated TiN(111)", "series": ["Solutes and the host's own atoms diffusing along the coincidence interface of Mo(110) with Ti-terminated TiN(111), in which the moving element changes", "Diffusion of Rh along interfaces of Mo (bcc), in which the liner or cap changes"], "method": "Plane-wave PAW r²SCAN, at a cutoff of 510 eV, with no spin–orbit coupling, zero-point energy, tunnelling or entropy. The periodic cell has 175 sites and one defect, 7.7 Å from its images. Its size is fixed, as are the atoms at its second interface, 13.5 Å away through the Mo and 9.6 Å on the other side. The perfect crystal's cell has 128 sites, and meshes that are about as dense. A learned potential proposed the defect's forms and the hops between them, some of several atoms at once, from 4.5 Å into the Mo, where heights are negative, to 1.0 Å beyond the interface. The guest wasn't tried on the sites of the TiN or inside that, where it may lie lower. An optimiser of ours then relaxed on r²SCAN's forces the forms that might be lowest, and the forms and saddles of the lowest routes, aiming at 0.03 eV/Å, on 4 k-points and with a Gaussian smearing of 0.25 eV. Those runs had no spin. It passed by those of the host's hops that the potential, corrected by the case's DFT results, put about 0.3 eV or more under their route's top. Hops in which atoms pass from site to site in a ring round the cell were left out. Each relaxed hop was traced from end to end, in steps that move no atom by more than about 1 Å, so a short one may have no points but its ends and its top. No frequencies were calculated. Each energy is a single point on 24 k-points, with a search for lower electronic states, extrapolated from a smearing of 0.15 eV. There the program solves a few k-points and interpolates to the rest, and the search's trials take a coarser mesh. The other methods are such single points on r²SCAN's deciding structures, on 24 k-points, scaled to their own volume of Mo: PBEsol (480 eV, lengths × 0.9932) and RPBE (480 eV, lengths × 1.008). Lengths, charges and moments are r²SCAN's. A route is a chain of hops that carries Rh on without end, at least partly along the named direction, and its migration barrier is its highest point over that defect's lowest form. A guest and its vacancy or extra atom travel together, within about half the cell's width, so routes on which they part are left out. Each activation energy counts from the lowest state in its own cell, so where the interface binds the mover it can have a higher one than the crystal and still carry more. An activation energy adds the cost of forming that defect from the lowest state of Rh in the same cell, with the host's atoms taken from or given to the perfect crystal.", "known_errors": "In random cases without a gap, a second search, twice as hard and on another potential, changed the easiest direction's value by 0.03 eV on average (2% of the mean value), and by over 0.1 eV in 4 of 32, and the other direction's by 0.02 eV on average (1% of the mean value), and by over 0.1 eV in 3 of 32. In tests, mostly of metals' grain boundaries, a new search in a cell of about twice the area changed the easiest direction's value by 0.15 eV on average (8% of the mean value), and by over 0.1 eV in 7 of 12, and the other direction's by 0.13 eV on average (6% of the mean value), and by over 0.1 eV in 3 of 11. One ordered boundary or interface at 0 K isn't a real one, which is more disordered and has many routes.", "lab_check": "This sort missed its lab check, of activation energies along wires' interfaces. Differences between liners or caps were off by 0.39 eV, or 128% of their measured size. Real liners and caps are often amorphous, and ours are crystals.", "clean_interface": {"method": "r²SCAN", "surface_cells_of_wire_and_partner": [14, 13], "angle_between_their_shortest_lattice_vectors_deg": 0.8, "wire_strain_percent": 0, "partner_principal_strains_percent": [0.2, -2.7], "wire_thickness_A": 13.5, "partner_thickness_A": 9.7, "wire_atoms_in_a_full_layer": 14, "wire_atoms_added_at_the_interface": 0, "wires_outer_layers": [{"atoms": 14, "spacing_from_the_partners_first_layer_A": 2.35}], "pairs_across_the_interface": {"Mo-N": {"shortest_A": 3.59}, "Mo-Ti": {"shortest_A": 2.71, "within_3.77_A": {"pairs_per_nm2": 51.9, "mean_A": 3.07}}}, "work_of_separation_J_m2": 5.09, "work_of_parting_one_layer_within_the_wire_J_m2": 6.05, "found_by": "learned potentials' searches over translations and the number of the wire's atoms, with the lowest forms relaxed in r²SCAN. The orientation and termination were chosen, and the interface was kept sharp."}, "in_the_perfect_crystal": [{"defect": "Rh on a site", "searched": {"PET-MAD": {"starts": 5, "forms": 1}, "r²SCAN": {"forms": 1}}, "forms": [{"form": "A", "Rh": {"neighbours_A": {"Mo": [2.76, 2.76, 2.76, 2.76, 2.77, 2.77, 2.77, 2.77, 3.1, 3.1, 3.1, 3.11, 3.11, 3.11]}, "next_atom_beyond_those_A": 4.45, "Voronoi_volume_A3": 15.9, "from_the_nearest_Mo_site_A": 0.0, "Bader_charge_e": -0.96}, "over_the_lowest_form_eV": {"r²SCAN": 0.0}}], "lowest_form_over_the_lowest_state_of_Rh_here_eV": {"r²SCAN": 0.0, "PBEsol": 0.0, "RPBE": 0.0}}, {"defect": "Rh in place of Mo, with one Mo vacancy", "searched": {"PET-MAD": {"starts": 25, "forms": 6, "paths": 15}, "r²SCAN": {"forms": 2, "paths": 2, "further_tops_looked_at": 1}}, "forms": [{"form": "A", "Rh": {"neighbours_A": {"Mo": [2.73, 2.73, 2.73, 2.75, 2.76, 2.76, 2.76, 3.07, 3.08, 3.08, 3.13, 3.13, 3.13]}, "next_atom_beyond_those_A": 4.41, "Voronoi_volume_A3": 17.2, "from_the_nearest_Mo_site_A": 0.03, "Bader_charge_e": -0.92}, "emptiest_Mo_site_before_it_was_emptied": {"neighbours_A": {"Mo": [2.73, 2.73, 2.73, 2.73, 2.73, 2.73, 2.73, 2.73, 3.15, 3.15, 3.15, 3.15, 3.15, 3.15]}, "next_atom_beyond_those_A": 4.46, "Voronoi_volume_A3": 15.6}, "nearest_atom_to_that_site_now_A": 2.67, "Rh_to_that_A": 2.7, "over_the_lowest_form_eV": {"r²SCAN": 0.0}}, {"form": "B", "Rh": {"neighbours_A": {"Mo": [2.73, 2.73, 2.73, 2.73, 2.78, 2.78, 2.78, 2.78, 3.1, 3.1, 3.1, 3.11, 3.16]}, "next_atom_beyond_those_A": 4.4, "Voronoi_volume_A3": 16.2, "from_the_nearest_Mo_site_A": 0.03, "Bader_charge_e": -1.03}, "emptiest_Mo_site_before_it_was_emptied": {"neighbours_A": {"Mo": [2.73, 2.73, 2.73, 2.73, 2.73, 2.73, 2.73, 2.73, 3.15, 3.15, 3.15, 3.15, 3.15, 3.15]}, "next_atom_beyond_those_A": 4.46, "Voronoi_volume_A3": 15.6}, "nearest_atom_to_that_site_now_A": 2.71, "Rh_to_that_A": 3.12, "over_the_lowest_form_eV": {"r²SCAN": 0.4}}], "lowest_form_over_the_lowest_state_of_Rh_here_eV": {"r²SCAN": 2.57, "PBEsol": 2.52, "RPBE": 2.31}, "main_hops": [{"hop": 1, "between_forms": ["A", "A"], "atoms_that_move_A": [["Rh", 2.67]], "Rh_at_the_top": {"neighbours_A": {"Mo": [2.66, 2.66, 2.66, 2.66, 2.66, 2.66]}, "next_atom_beyond_those_A": 3.35, "Voronoi_volume_A3": 19.1, "Bader_charge_e": -0.73}, "top_over_its_two_ends_eV": {"r²SCAN": [0.95, 0.95]}, "top_over_the_lowest_form_eV": {"r²SCAN": 0.95}}, {"hop": 2, "between_forms": ["A", "B"], "atoms_that_move_A": [["Mo", 2.66]], "Mo_at_the_top": {"neighbours_A": {"Mo": [2.63, 2.63, 2.67, 2.68, 2.73], "Rh": [2.64]}, "next_atom_beyond_those_A": 3.27, "Voronoi_volume_A3": 19.2, "Bader_charge_e": 0.23}, "top_over_its_two_ends_eV": {"r²SCAN": [1.31, 0.91]}, "top_over_the_lowest_form_eV": {"r²SCAN": 1.31}}], "lowest_route_in_any_direction": {"hops_in_a_repeat": 5, "repeat_A": 2.74, "highest_hop": 2, "migration_barrier_eV": {"r²SCAN": 1.31, "PBEsol": 1.18, "RPBE": 1.15}}}, {"defect": "Rh as an interstitial, or on a site beside an interstitial Mo atom", "not_calculated": "The learned potential put this defect's forms, and any routes that it found, over 1 eV above another's."}], "at_the_interface": [{"defect": "Rh on a site", "searched": {"PET-MAD": {"starts": 44, "forms": 28}, "r²SCAN": {"forms": 10}}, "forms": [{"form": "A", "Rh": {"height_A": -1.17, "neighbours_A": {"Ti": [2.66, 2.98, 3.11], "Mo": [2.72, 2.72, 2.74, 2.75, 2.77, 2.82, 3.1, 3.12, 3.13, 3.19]}, "next_atom_beyond_those_A": 3.54, "Voronoi_volume_A3": 16.3, "from_the_nearest_Mo_site_A": 0.05, "Bader_charge_e": -1.24}, "over_the_lowest_form_eV": {"r²SCAN": 0.0}}], "lowest_form_over_the_lowest_state_of_Rh_here_eV": {"r²SCAN": 0.0, "PBEsol": 0.0, "RPBE": 0.0}}, {"defect": "Rh in place of Mo, with one Mo vacancy", "searched": {"PET-MAD": {"starts": 312, "forms": 285, "paths": 601}, "r²SCAN": {"forms": 31, "paths": 16, "further_tops_looked_at": 10}}, "forms": [{"form": "A", "Rh": {"height_A": -1.09, "neighbours_A": {"Ti": [2.59, 2.73], "Mo": [2.74, 2.76, 2.76, 2.8, 2.8]}, "next_atom_beyond_those_A": 3.13, "Voronoi_volume_A3": 17.4, "from_the_nearest_Mo_site_A": 0.08, "Bader_charge_e": -1.28}, "emptiest_Mo_site_before_it_was_emptied": {"height_A": -1.21, "neighbours_A": {"Mo": [2.68, 2.68, 2.69, 2.71, 2.74, 2.75, 3.12, 3.14, 3.19, 3.22], "Ti": [2.73, 3.05, 3.12]}, "next_atom_beyond_those_A": 3.61, "Voronoi_volume_A3": 16.2}, "nearest_atom_to_that_site_now_A": 2.57, "Rh_to_that_A": 2.76, "over_the_lowest_form_eV": {"r²SCAN": 0.0}}, {"form": "B", "Rh": {"height_A": -1.08, "neighbours_A": {"Ti": [2.62, 2.67], "Mo": [2.75, 2.77, 2.78, 2.79, 2.8]}, "next_atom_beyond_those_A": 3.12, "Voronoi_volume_A3": 17.5, "from_the_nearest_Mo_site_A": 0.11, "Bader_charge_e": -1.27}, "emptiest_Mo_site_before_it_was_emptied": {"height_A": -1.2, "neighbours_A": {"Mo": [2.66, 2.69, 2.71, 2.71, 2.73, 2.75, 3.13, 3.14, 3.15, 3.22], "Ti": [2.72, 3.0, 3.15]}, "next_atom_beyond_those_A": 3.6, "Voronoi_volume_A3": 16.1}, "nearest_atom_to_that_site_now_A": 2.57, "Rh_to_that_A": 2.73, "over_the_lowest_form_eV": {"r²SCAN": 0.01}}, {"form": "C", "Rh": {"height_A": -1.12, "neighbours_A": {"Ti": [2.64, 2.86, 3.24], "Mo": [2.68, 2.74, 2.74, 2.78, 2.82, 3.07, 3.17, 3.19, 3.28]}, "next_atom_beyond_those_A": 3.53, "Voronoi_volume_A3": 18.1, "from_the_nearest_Mo_site_A": 0.08, "Bader_charge_e": -1.24}, "emptiest_Mo_site_before_it_was_emptied": {"height_A": -1.21, "neighbours_A": {"Mo": [2.68, 2.68, 2.69, 2.71, 2.74, 2.75, 3.12, 3.14, 3.19, 3.22], "Ti": [2.73, 3.05, 3.12]}, "next_atom_beyond_those_A": 3.61, "Voronoi_volume_A3": 16.2}, "nearest_atom_to_that_site_now_A": 2.61, "Rh_to_that_A": 2.65, "over_the_lowest_form_eV": {"r²SCAN": 0.05}}, {"form": "D", "Rh": {"height_A": -1.08, "neighbours_A": {"Ti": [2.65, 2.67], "Mo": [2.75, 2.76, 2.78, 2.79, 2.8]}, "next_atom_beyond_those_A": 3.11, "Voronoi_volume_A3": 17.6, "from_the_nearest_Mo_site_A": 0.16, "Bader_charge_e": -1.26}, "emptiest_Mo_site_before_it_was_emptied": {"height_A": -1.18, "neighbours_A": {"Mo": [2.67, 2.71, 2.72, 2.72, 2.74, 2.76, 3.12, 3.13, 3.16, 3.19], "Ti": [2.71, 2.9, 3.24]}, "next_atom_beyond_those_A": 3.59, "Voronoi_volume_A3": 16.1}, "nearest_atom_to_that_site_now_A": 2.55, "Rh_to_that_A": 2.69, "over_the_lowest_form_eV": {"r²SCAN": 0.1}}, {"form": "E", "Rh": {"height_A": -1.11, "neighbours_A": {"Ti": [2.57, 2.85, 3.22], "Mo": [2.73, 2.75, 2.76, 2.79, 2.79, 3.05, 3.07, 3.07, 3.18]}, "next_atom_beyond_those_A": 3.51, "Voronoi_volume_A3": 17.6, "from_the_nearest_Mo_site_A": 0.09, "Bader_charge_e": -1.26}, "emptiest_Mo_site_before_it_was_emptied": {"height_A": -1.19, "neighbours_A": {"Mo": [2.68, 2.7, 2.72, 2.73, 2.74, 2.76, 3.12, 3.15, 3.2, 3.22], "Ti": [2.74, 2.94, 3.27]}, "next_atom_beyond_those_A": 3.61, "Voronoi_volume_A3": 16.4}, "nearest_atom_to_that_site_now_A": 2.48, "Rh_to_that_A": 2.69, "over_the_lowest_form_eV": {"r²SCAN": 0.2}}, {"form": "F", "Rh": {"height_A": -1.14, "neighbours_A": {"Ti": [2.56, 2.95, 3.1], "Mo": [2.69, 2.7, 2.74, 2.76, 2.76, 3.12, 3.13, 3.14, 3.2]}, "next_atom_beyond_those_A": 3.49, "Voronoi_volume_A3": 17.3, "from_the_nearest_Mo_site_A": 0.08, "Bader_charge_e": -1.24}, "emptiest_Mo_site_before_it_was_emptied": {"height_A": -1.17, "neighbours_A": {"Mo": [2.71, 2.72, 2.72, 2.74, 2.75, 2.78], "Ti": [2.79, 2.84]}, "next_atom_beyond_those_A": 3.14, "Voronoi_volume_A3": 16.5}, "nearest_atom_to_that_site_now_A": 2.65, "Rh_to_that_A": 2.78, "over_the_lowest_form_eV": {"r²SCAN": 0.3}}, {"form": "G", "Rh": {"height_A": -1.19, "neighbours_A": {"Ti": [2.68, 2.98, 3.13], "Mo": [2.7, 2.71, 2.72, 2.72, 2.74, 2.76, 3.06, 3.14, 3.22]}, "next_atom_beyond_those_A": 3.56, "Voronoi_volume_A3": 16.4, "from_the_nearest_Mo_site_A": 0.05, "Bader_charge_e": -1.33}, "emptiest_Mo_site_before_it_was_emptied": {"height_A": -3.43, "neighbours_A": {"Mo": [2.7, 2.71, 2.72, 2.72, 2.73, 2.73, 2.74, 2.78, 3.13, 3.13, 3.14, 3.15, 3.16, 3.16]}, "next_atom_beyond_those_A": 4.43, "Voronoi_volume_A3": 15.6}, "nearest_atom_to_that_site_now_A": 2.68, "Rh_to_that_A": 3.18, "over_the_lowest_form_eV": {"r²SCAN": 0.5}}], "lowest_form_over_the_lowest_state_of_Rh_here_eV": {"r²SCAN": 2.44, "PBEsol": 2.46, "RPBE": 2.2}, "main_hops": [{"hop": 1, "between_forms": ["D", "E"], "atoms_that_move_A": [["Rh", 2.65]], "Rh_at_the_top": {"height_A": -1.05, "neighbours_A": {"Ti": [2.42, 3.02], "Mo": [2.62, 2.68, 2.74, 2.79]}, "next_atom_beyond_those_A": 3.16, "Voronoi_volume_A3": 19.3, "Bader_charge_e": -1.1}, "top_over_its_two_ends_eV": {"r²SCAN": [0.89, 0.8]}, "top_over_the_lowest_form_eV": {"r²SCAN": 0.99}}, {"hop": 2, "between_forms": ["one that isn't listed", "one that isn't listed"], "atoms_that_move_A": [["Mo", 2.6]], "Mo_at_the_top": {"height_A": -1.87, "neighbours_A": {"Mo": [2.61, 2.67, 2.68, 2.76, 2.85, 3.06, 3.15], "Rh": [2.65], "Ti": [3.16]}, "next_atom_beyond_those_A": 3.55, "Voronoi_volume_A3": 19.3, "Bader_charge_e": 0.07}, "top_over_the_lowest_form_eV": {"r²SCAN": 1.35}}, {"hop": 3, "between_forms": ["one that isn't listed", "F"], "atoms_that_move_A": [["Mo", 2.66]], "Mo_at_the_top": {"height_A": -1.16, "neighbours_A": {"Mo": [2.62, 2.66, 2.76], "Ti": [2.74, 2.75], "Rh": [2.74]}, "next_atom_beyond_those_A": 3.22, "Voronoi_volume_A3": 19.6, "Bader_charge_e": -0.27}, "top_over_the_lowest_form_eV": {"r²SCAN": 1.4}}, {"hop": 4, "between_forms": ["D", "one that isn't listed"], "atoms_that_move_A": [["Mo", 2.68]], "Mo_at_the_top": {"height_A": -1.9, "neighbours_A": {"Mo": [2.61, 2.63, 2.71, 2.74, 2.79, 3.03, 3.08], "Rh": [2.71], "Ti": [3.12]}, "next_atom_beyond_those_A": 3.67, "Voronoi_volume_A3": 19.0, "Bader_charge_e": 0.05}, "top_over_the_lowest_form_eV": {"r²SCAN": 1.41}}, {"hop": 5, "between_forms": ["F", "G"], "atoms_that_move_A": [["Mo", 2.69]], "Mo_at_the_top": {"height_A": -2.51, "neighbours_A": {"Mo": [2.61, 2.64, 2.65, 2.71, 2.81], "Rh": [2.7]}, "next_atom_beyond_those_A": 3.11, "Voronoi_volume_A3": 19.2, "Bader_charge_e": 0.2}, "top_over_its_two_ends_eV": {"r²SCAN": [1.12, 0.91]}, "top_over_the_lowest_form_eV": {"r²SCAN": 1.42}}], "lowest_route_along_[-111]": {"hops_in_a_repeat": 16, "repeat_A": {"[-111]": 7.28, "[1-12]": 2.57}, "highest_hop": 5, "migration_barrier_eV": {"r²SCAN": 1.42, "PBEsol": 1.27, "RPBE": 1.27}}, "lowest_route_along_[1-12]": {"hops_in_a_repeat": 16, "repeat_A": {"[-111]": 7.28, "[1-12]": 2.57}, "highest_hop": 5, "migration_barrier_eV": {"r²SCAN": 1.42, "PBEsol": 1.27, "RPBE": 1.27}}}, {"defect": "Rh as an interstitial, or on a site beside an interstitial Mo atom", "searched": {"PET-MAD": {"starts": 334, "forms": 127, "paths": 575}, "r²SCAN": {"forms": 17, "paths": 11, "further_tops_looked_at": 21}}, "forms": [{"form": "A", "Rh": {"height_A": -0.42, "neighbours_A": {"Mo": [2.31, 2.33, 2.51, 2.56], "Ti": [2.33, 2.37]}, "next_atom_beyond_those_A": 2.96, "Voronoi_volume_A3": 12.9, "from_the_nearest_Mo_site_A": 1.76, "Bader_charge_e": -1.59}, "over_the_lowest_form_eV": {"r²SCAN": 0.0}}, {"form": "B", "Rh": {"height_A": -0.43, "neighbours_A": {"Mo": [2.3, 2.35, 2.47, 2.6], "Ti": [2.32, 2.39]}, "next_atom_beyond_those_A": 2.95, "Voronoi_volume_A3": 12.9, "from_the_nearest_Mo_site_A": 1.64, "Bader_charge_e": -1.57}, "over_the_lowest_form_eV": {"r²SCAN": 0.03}}, {"form": "C", "Rh": {"height_A": -0.42, "neighbours_A": {"Mo": [2.31, 2.33, 2.52, 2.56], "Ti": [2.35, 2.35]}, "next_atom_beyond_those_A": 2.98, "Voronoi_volume_A3": 12.9, "from_the_nearest_Mo_site_A": 1.64, "Bader_charge_e": -1.59}, "over_the_lowest_form_eV": {"r²SCAN": 0.06}}, {"form": "D", "Rh": {"height_A": -1.56, "neighbours_A": {"Mo": [2.26, 2.33, 2.42, 2.63, 2.64, 2.83], "Ti": [2.78]}, "next_atom_beyond_those_A": 2.96, "Voronoi_volume_A3": 14.3, "from_the_nearest_Mo_site_A": 1.08, "Bader_charge_e": -1.11}, "Mo_atom_farthest_off_a_site": {"height_A": -0.79, "neighbours_A": {"Rh": [2.26], "Mo": [2.32, 2.42, 2.73, 2.79], "Ti": [2.55, 2.62]}, "next_atom_beyond_those_A": 3.07, "Voronoi_volume_A3": 13.9, "from_the_nearest_Mo_site_A": 1.19}, "Rh_to_that_A": 2.26, "host_atoms_well_off_their_sites": 1, "over_the_lowest_form_eV": {"r²SCAN": 1.33}}], "lowest_form_over_the_lowest_state_of_Rh_here_eV": {"r²SCAN": 3.52, "PBEsol": 3.61, "RPBE": 3.37}, "main_hops": [{"hop": 1, "between_forms": ["A", "D"], "atoms_that_move_A": [["Rh", 2.17], ["Mo", 1.13]], "Rh_at_the_top": {"height_A": -1.54, "neighbours_A": {"Mo": [2.28, 2.29, 2.49, 2.51, 2.74, 2.81], "Ti": [2.73]}, "next_atom_beyond_those_A": 3.25, "Voronoi_volume_A3": 14.6, "Bader_charge_e": -1.1}, "top_over_its_two_ends_eV": {"r²SCAN": [1.5, 0.18]}, "top_over_the_lowest_form_eV": {"r²SCAN": 1.5}}], "lowest_route_along_[-111]": {"hops_in_a_repeat": 13, "repeat_A": {"[-111]": 7.28, "[1-12]": 2.57}, "highest_hop": 1, "migration_barrier_eV": {"r²SCAN": 1.5, "PBEsol": 1.43, "RPBE": 1.38}}, "lowest_route_along_[1-12]": {"hops_in_a_repeat": 13, "repeat_A": {"[-111]": 7.28, "[1-12]": 2.57}, "highest_hop": 1, "migration_barrier_eV": {"r²SCAN": 1.5, "PBEsol": 1.43, "RPBE": 1.38}}}], "result": {"in the perfect crystal": {"carried_in_r²SCAN_by": "Rh in place of Mo, with one Mo vacancy", "activation_energy_eV": {"r²SCAN": 3.88, "PBEsol": 3.71, "RPBE": 3.46}}, "along [-111]": {"carried_in_r²SCAN_by": "Rh in place of Mo, with one Mo vacancy", "activation_energy_eV": {"r²SCAN": 3.85, "PBEsol": 3.73, "RPBE": 3.47}}, "along [1-12]": {"carried_in_r²SCAN_by": "Rh in place of Mo, with one Mo vacancy", "activation_energy_eV": {"r²SCAN": 3.85, "PBEsol": 3.73, "RPBE": 3.47}}, "segregation_energy_eV_negative_if_bound": {"r²SCAN": -0.77, "PBEsol": -0.72, "RPBE": -0.71}, "easiest_top_over_the_lowest_state_in_the_perfect_crystal_eV": {"r²SCAN": 3.09, "PBEsol": 3.01, "RPBE": 2.76}, "easiest_direction_less_the_perfect_crystal_eV": {"r²SCAN": -0.02, "PBEsol": 0.03, "RPBE": 0.01}, "agreement": "In r²SCAN, PBEsol and RPBE the difference is within 0.05 eV of zero.", "with_the_segregation_energy_counted": {"about": "That difference plus the segregation energy is the change in the activation energy of the flux of Rh, while it's dilute and in equilibrium with the perfect crystal. A strongly bound one soon fills its sites, and then gains less.", "easiest_direction_less_the_perfect_crystal_eV": {"r²SCAN": -0.79, "PBEsol": -0.7, "RPBE": -0.71}, "agreement": "The methods agree on the sign. In r²SCAN, PBEsol and RPBE that flux has a lower activation energy along the interface. They span 0.09 eV, or 11% of the largest."}, "log10_rates": {"about": "The common logarithm of (kT/h) exp(−E/kT), per second, with that activation energy as E. The prefactor is assumed, and entropies and correlation are left out, so it may be off by a few powers of ten.", "at_100_C": {"easiest direction": {"r²SCAN": -39.1, "PBEsol": -37.5, "RPBE": -34.0, "spread": 5.1}, "perfect crystal": {"r²SCAN": -39.5, "PBEsol": -37.2, "RPBE": -33.8, "spread": 5.7}}, "at_400_C": {"easiest direction": {"r²SCAN": -15.7, "PBEsol": -14.8, "RPBE": -12.8, "spread": 2.9}, "perfect crystal": {"r²SCAN": -15.9, "PBEsol": -14.6, "RPBE": -12.8, "spread": 3.1}}}}, "structures": {"of": "Rh in place of Mo, with one Mo vacancy, at the interface, relaxed in r²SCAN", "cell_A": [[7.2762, 2.5725, 0.0], [-1.819, 12.8626, 0.0], [1.4082, 1.3979, 23.1221]], "interface_at_z_A": 11.56, "symbols": "N N N N N N N N N N N N N Ti Ti Ti Ti Ti Ti Ti Ti Ti Ti Ti Ti Ti Mo Mo Mo Mo Mo Mo Mo Mo Mo Mo Mo Mo Mo Mo Ti Ti Ti Ti Ti Ti Ti Ti Ti Ti Ti Ti Ti N N N N N N N N N N N N N Ti Ti Ti Ti Ti Ti Ti Ti Ti Ti Ti Ti Ti N N N N N N N N N N N N N Ti Ti Ti Ti Ti Ti Ti Ti Ti Ti Ti Ti Ti Mo Mo Mo Mo Mo Mo Mo Mo Mo Mo Mo Mo Mo Mo Mo Mo Mo Mo Mo Mo Mo Mo Mo Mo Mo Mo Mo Mo Mo Mo Mo Mo Mo Mo Mo Mo Mo Mo Mo Mo Mo Mo Mo Mo Mo Mo Mo Mo Mo Mo Mo Mo Mo Mo Mo Mo Mo Mo Mo Mo Mo Mo Mo Mo Mo Mo Mo Mo Rh", "lowest_form_A": [[0.02, 13.75, 18.85], [1.5, 11.16, 18.86], [6.19, 3.46, 18.85], [5.85, 13.73, 18.86], [7.36, 11.15, 18.87], [1.68, 6.02, 18.86], [2.94, 13.74, 18.85], [4.42, 11.15, 18.86], [5.99, 8.58, 18.86], [7.6, 6.03, 18.85], [3.03, 8.58, 18.87], [4.64, 6.02, 18.85], [3.26, 3.46, 18.85], [1.85, 2.61, 20.04], [1.47, 12.88, 20.05], [6.18, 5.19, 20.03], [5.85, 15.46, 20.05], [-0.0, 10.3, 20.05], [1.55, 7.74, 20.03], [4.77, 2.6, 20.05], [4.37, 12.88, 20.05], [5.86, 10.31, 20.04], [7.5, 7.76, 20.02], [2.92, 10.3, 20.05], [4.52, 7.74, 20.02], [3.21, 5.19, 20.02], [-0.44, 14.19, 22.39], [3.23, 3.9, 22.43], [2.43, 6.52, 22.39], [1.53, 9.12, 22.4], [0.56, 11.66, 22.37], [5.93, 3.9, 22.41], [5.13, 6.5, 22.4], [4.26, 9.12, 22.4], [3.32, 11.68, 22.38], [2.31, 14.2, 22.38], [7.82, 6.48, 22.42], [6.98, 9.1, 22.39], [6.07, 11.69, 22.39], [5.07, 14.22, 22.37], [4.39, 12.9, 12.77], [6.0, 10.32, 12.76], [1.4, 12.89, 12.71], [2.99, 10.3, 12.58], [4.66, 7.75, 12.71], [6.18, 5.18, 12.72], [0.04, 10.31, 12.75], [1.68, 7.74, 12.77], [3.27, 5.18, 12.72], [4.7, 2.59, 12.72], [0.34, 5.18, 12.73], [1.8, 2.6, 12.72], [5.79, 15.46, 12.73], [2.94, 12.02, 13.85], [4.51, 9.48, 13.87], [0.01, 12.03, 13.93], [1.59, 9.48, 13.9], [3.18, 6.91, 13.9], [4.7, 4.32, 13.92], [5.9, 12.03, 13.93], [0.22, 6.9, 13.91], [1.77, 4.33, 13.92], [3.25, 1.74, 13.92], [6.11, 6.91, 13.9], [7.61, 4.32, 13.93], [4.36, 14.6, 13.94], [2.91, 13.74, 15.12], [4.44, 11.18, 15.1], [-0.02, 13.75, 15.12], [1.53, 11.18, 15.1], [3.09, 8.62, 15.11], [4.63, 6.05, 15.12], [5.85, 13.74, 15.14], [0.14, 8.61, 15.13], [1.7, 6.05, 15.13], [3.22, 3.46, 15.12], [6.03, 8.62, 15.12], [7.57, 6.04, 15.12], [6.15, 3.46, 15.12], [1.48, 12.88, 16.39], [3.01, 10.31, 16.38], [5.83, 15.46, 16.39], [0.07, 10.32, 16.39], [1.63, 7.75, 16.38], [3.2, 5.17, 16.38], [4.41, 12.88, 16.39], [5.95, 10.32, 16.38], [7.52, 7.75, 16.38], [1.79, 2.6, 16.38], [4.58, 7.75, 16.37], [6.13, 5.18, 16.38], [4.72, 2.6, 16.39], [1.47, 14.6, 17.65], [2.98, 12.02, 17.64], [7.63, 4.32, 17.65], [0.05, 12.02, 17.65], [1.56, 9.44, 17.64], [3.12, 6.88, 17.64], [4.4, 14.6, 17.65], [5.9, 12.01, 17.64], [7.45, 9.44, 17.64], [1.75, 4.31, 17.64], [4.5, 9.44, 17.63], [6.07, 6.88, 17.64], [4.69, 4.32, 17.65], [4.6, 14.11, 1.48], [0.96, 1.24, 1.5], [0.06, 3.82, 1.53], [6.44, 8.97, 1.5], [5.52, 11.55, 1.47], [1.87, 14.1, 1.49], [2.78, 3.82, 1.53], [1.9, 6.39, 1.52], [0.98, 8.97, 1.48], [0.05, 11.54, 1.47], [5.5, 3.81, 1.51], [4.62, 6.39, 1.53], [3.71, 8.97, 1.49], [2.78, 11.54, 1.47], [3.7, 12.82, 3.72], [5.52, 15.39, 3.72], [6.43, 5.1, 3.74], [5.52, 7.68, 3.73], [4.61, 10.25, 3.72], [0.97, 12.82, 3.72], [1.88, 2.53, 3.74], [0.97, 5.1, 3.74], [0.06, 7.68, 3.72], [-0.85, 10.25, 3.72], [4.61, 2.52, 3.74], [3.7, 5.1, 3.74], [2.78, 7.68, 3.73], [1.88, 10.25, 3.72], [2.79, 11.53, 5.97], [4.61, 14.1, 5.97], [5.52, 3.81, 5.98], [4.6, 6.39, 5.98], [3.7, 8.96, 5.96], [0.07, 11.53, 5.97], [0.98, 1.23, 5.98], [0.06, 3.82, 5.98], [6.42, 8.97, 5.97], [5.52, 11.54, 5.94], [1.89, 14.1, 5.97], [2.79, 3.81, 5.98], [1.88, 6.38, 5.96], [0.98, 8.97, 5.97], [1.9, 10.24, 8.21], [3.73, 12.81, 8.18], [4.63, 2.52, 8.22], [3.7, 5.09, 8.21], [2.76, 7.68, 8.18], [-0.83, 10.25, 8.17], [5.55, 15.39, 8.2], [6.43, 5.09, 8.2], [5.49, 7.67, 8.19], [4.58, 10.26, 8.19], [1.03, 12.8, 8.21], [1.9, 2.52, 8.2], [0.96, 5.1, 8.2], [0.04, 7.67, 8.17], [0.84, 8.95, 10.39], [1.99, 14.09, 10.38], [2.78, 3.8, 10.41], [1.83, 6.38, 10.39], [5.46, 11.53, 10.38], [4.72, 14.11, 10.4], [5.55, 3.81, 10.42], [4.55, 6.34, 10.37], [0.18, 11.56, 10.38], [1.04, 1.24, 10.41], [7.3, 6.37, 10.4], [6.38, 8.94, 10.38], [3.64, 8.94, 10.47]], "top_of_the_easiest_route_A": [[0.02, 13.75, 18.85], [1.5, 11.16, 18.86], [6.19, 3.46, 18.85], [5.85, 13.73, 18.86], [7.36, 11.15, 18.87], [1.68, 6.02, 18.86], [2.94, 13.74, 18.85], [4.42, 11.15, 18.86], [5.99, 8.58, 18.86], [7.6, 6.03, 18.85], [3.03, 8.58, 18.87], [4.64, 6.02, 18.85], [3.26, 3.46, 18.85], [1.85, 2.61, 20.04], [1.47, 12.88, 20.05], [6.18, 5.19, 20.03], [5.85, 15.46, 20.05], [-0.0, 10.3, 20.05], [1.55, 7.74, 20.03], [4.77, 2.6, 20.05], [4.37, 12.88, 20.05], [5.86, 10.31, 20.04], [7.5, 7.76, 20.02], [2.92, 10.3, 20.05], [4.52, 7.74, 20.02], [3.21, 5.19, 20.02], [-0.44, 14.19, 22.39], [3.23, 3.9, 22.43], [2.43, 6.52, 22.39], [1.53, 9.12, 22.4], [0.56, 11.66, 22.37], [5.93, 3.9, 22.41], [5.13, 6.5, 22.4], [4.26, 9.12, 22.4], [3.32, 11.68, 22.38], [2.31, 14.2, 22.38], [7.82, 6.48, 22.42], [6.98, 9.1, 22.39], [6.07, 11.69, 22.39], [5.07, 14.22, 22.37], [4.37, 12.88, 12.76], [6.01, 10.33, 12.78], [1.41, 12.88, 12.71], [2.99, 10.32, 12.65], [4.65, 7.75, 12.68], [6.18, 5.18, 12.71], [0.02, 10.31, 12.76], [1.65, 7.74, 12.76], [3.26, 5.19, 12.72], [4.7, 2.6, 12.72], [0.33, 5.17, 12.72], [1.8, 2.6, 12.72], [5.78, 15.46, 12.73], [2.94, 12.01, 13.89], [4.51, 9.48, 13.85], [0.01, 12.03, 13.93], [1.57, 9.47, 13.92], [3.16, 6.92, 13.89], [4.69, 4.33, 13.91], [5.88, 12.04, 13.95], [0.2, 6.9, 13.93], [1.76, 4.34, 13.91], [3.25, 1.74, 13.92], [6.1, 6.92, 13.89], [7.6, 4.32, 13.92], [4.35, 14.6, 13.93], [2.9, 13.75, 15.12], [4.45, 11.17, 15.11], [-0.02, 13.75, 15.12], [1.51, 11.17, 15.11], [3.08, 8.62, 15.1], [4.63, 6.05, 15.11], [5.84, 13.74, 15.13], [0.12, 8.61, 15.14], [1.69, 6.05, 15.13], [3.21, 3.47, 15.12], [6.01, 8.62, 15.11], [7.56, 6.04, 15.12], [6.14, 3.46, 15.12], [1.47, 12.88, 16.39], [3.0, 10.31, 16.38], [5.82, 15.46, 16.39], [0.06, 10.32, 16.4], [1.63, 7.75, 16.38], [3.19, 5.17, 16.38], [4.4, 12.88, 16.39], [5.95, 10.31, 16.39], [7.52, 7.74, 16.38], [1.78, 2.6, 16.38], [4.57, 7.74, 16.37], [6.13, 5.18, 16.38], [4.72, 2.6, 16.38], [1.47, 14.6, 17.65], [2.97, 12.02, 17.65], [7.63, 4.32, 17.65], [0.05, 12.02, 17.65], [1.56, 9.44, 17.64], [3.12, 6.88, 17.64], [4.4, 14.6, 17.65], [5.9, 12.01, 17.65], [7.44, 9.44, 17.64], [1.75, 4.31, 17.64], [4.5, 9.44, 17.64], [6.07, 6.88, 17.64], [4.69, 4.32, 17.65], [4.61, 14.11, 1.49], [0.96, 1.24, 1.5], [0.06, 3.82, 1.53], [6.45, 8.97, 1.5], [5.53, 11.55, 1.48], [1.88, 14.1, 1.49], [2.79, 3.82, 1.52], [1.9, 6.4, 1.51], [0.99, 8.98, 1.49], [0.06, 11.54, 1.48], [5.51, 3.82, 1.51], [4.62, 6.4, 1.53], [3.72, 8.97, 1.49], [2.79, 11.55, 1.48], [3.71, 12.82, 3.72], [5.53, 15.38, 3.73], [6.44, 5.1, 3.74], [5.52, 7.68, 3.73], [4.62, 10.25, 3.72], [0.99, 12.81, 3.73], [1.9, 2.53, 3.73], [0.97, 5.11, 3.74], [0.07, 7.68, 3.73], [-0.84, 10.24, 3.72], [4.62, 2.53, 3.73], [3.71, 5.11, 3.74], [2.8, 7.69, 3.73], [1.9, 10.25, 3.72], [2.84, 11.53, 5.99], [4.64, 14.1, 5.97], [5.54, 3.81, 5.97], [4.63, 6.38, 5.95], [3.72, 8.98, 5.98], [0.08, 11.53, 5.96], [1.0, 1.24, 5.98], [0.09, 3.82, 5.95], [6.42, 8.99, 5.99], [5.53, 11.52, 5.97], [1.91, 14.1, 5.98], [2.81, 3.82, 5.97], [1.9, 6.4, 5.96], [0.97, 8.96, 5.94], [1.9, 10.27, 8.14], [3.77, 12.8, 8.18], [4.65, 2.53, 8.2], [3.71, 5.1, 8.2], [2.82, 7.68, 8.13], [-0.81, 10.22, 8.19], [5.56, 15.39, 8.21], [6.45, 5.1, 8.19], [5.54, 7.63, 8.14], [4.31, 9.87, 9.05], [1.02, 12.83, 8.21], [1.91, 2.54, 8.2], [0.98, 5.1, 8.18], [0.09, 7.7, 8.19], [1.27, 9.06, 10.36], [1.97, 14.18, 10.39], [2.79, 3.83, 10.41], [1.87, 6.38, 10.38], [5.73, 11.64, 10.42], [4.71, 14.12, 10.4], [5.55, 3.83, 10.41], [4.56, 6.44, 10.33], [0.19, 11.58, 10.38], [1.04, 1.26, 10.41], [7.31, 6.39, 10.39], [6.44, 9.03, 10.38], [2.86, 11.64, 10.47]]}, "run_times": ["search for forms and paths on the learned potential PET-MAD, 28 runs (127 to 176 atoms): 1 to 4,445 s each on 8 vCPUs (AMD EPYC 9755).", "search for forms and paths on the learned potential PET-MAD, 2 runs (174 to 176 atoms): 3,172 to 11,416 s each on 16 vCPUs (AMD EPYC 9755).", "force constants on the learned potential PET-MAD, from which DFT's optimiser starts, 27 runs (174 to 176 atoms): 58 to 394 s each on 8 vCPUs (AMD EPYC 9755).", "r²SCAN relaxations of forms, paths and saddles in the DFT code, 34 runs (174 to 176 atoms): 13 to 257 s each on one H100.", "r²SCAN single point, with a search for lower electronic states, in the DFT code, 23 runs (127 to 176 atoms): 38 to 71 s each on one H100.", "PBEsol stresses of the perfect crystal, for its lattice, in the DFT code (1 atoms): 5 s on 16 vCPUs (AMD EPYC).", "PBEsol single point, with a search for lower electronic states, in the DFT code, 11 runs (127 to 176 atoms): 27 to 32 s each on one H100.", "RPBE stresses of the perfect crystal, for its lattice, in the DFT code (1 atoms): 4 s on 16 vCPUs (AMD EPYC).", "RPBE single point, with a search for lower electronic states, in the DFT code, 11 runs (127 to 176 atoms): 19 to 42 s each on one H100.", "r²SCAN single point, with a search for lower electronic states, in the DFT code (175 atoms): 56 s on one H200.", "PBEsol single point, with a search for lower electronic states, in the DFT code (175 atoms): 27 s on one H200.", "RPBE single point, with a search for lower electronic states, in the DFT code (175 atoms): 27 s on one H200.", "r²SCAN relaxations of forms, paths and saddles in the DFT code, 5 runs (127 to 128 atoms): 455 to 1,523 s each on 8 vCPUs (AMD EPYC 9755).", "r²SCAN single point, with a search for lower electronic states, in the DFT code (128 atoms): 387 s on 16 vCPUs (AMD EPYC).", "PBEsol single point, with a search for lower electronic states, in the DFT code (128 atoms): 217 s on 16 vCPUs (AMD EPYC).", "RPBE single point, with a search for lower electronic states, in the DFT code (128 atoms): 160 s on 16 vCPUs (AMD EPYC)."]}